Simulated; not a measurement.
{"formula": "NaMgF3", "space_group": "Pnma", "property": "effective masses", "method": {"name": "r²SCAN without spin–orbit coupling or phonons, as the bare bands' conductivity masses, averaged over each edge's carriers at 300 K", "program": "The DFT code and BoltzTraP2 26.3.1", "known_error": "We have no test on bands as narrow as its holes', whose masses depend strongly on the functional, and whose real carriers often hop as small polarons, while in our tests the electrons' masses of 12 semiconductors were 8% off HSE06's."}, "notes": ["A carrier's mass is the harmonic mean over directions.", "The distance to the next band is the least at one k-point, among the states within 0.1 eV of the edge.", "Coordinates of k are in the reciprocal axes of the conventional cell.", "The remaining notes are on the crystal's structure and ground state.", "The gap of a halide in r²SCAN is typically 25 to 35% too narrow, by our tests."], "caution": "The crystal's structure or ground state is in some doubt; see the notes after the results.", "structure": {"cell": {"a": 5.483, "b": 7.622, "c": 5.318}, "sites": [["Na", "4c", 0.0523, 0.25, 0.486], ["Mg", "4a", 0, 0, 0], ["F", "4c", 0.469, 0.25, 0.595], ["F", "8d", 0.2039, 0.5498, 0.7009]], "relaxed_in": "r²SCAN", "starting_structure": "a measured one from the Crystallography Open Database"}, "values": {"electron_mass_mₑ": 0.55, "electron_masses_by_direction_mₑ": {"along c": 0.55, "along a": 0.55, "along b": 0.56}, "electron_density_of_states_mass_mₑ": 0.55, "effective_density_of_conduction_states_at_300_K_per_cm3": 1e+19, "conduction_bottom_at": "Γ", "distance_to_the_next_conduction_band_eV": 2.65, "hole_mass_mₑ": 12, "hole_masses_by_direction_mₑ": {"along b": 11, "along a": 11, "along c": 14}, "hole_density_of_states_mass_mₑ": 24, "effective_density_of_valence_states_at_300_K_per_cm3": 3e+21, "valence_top_at": "near k = (0, 0.3, 0)", "distance_to_the_next_valence_band_eV": 0.0}, "ground_state": {"method": "r²SCAN", "program": "dft", "energy_above_hull_meV_per_atom": 0, "magnetic_order": "none"}, "notes_on_the_results": {"notes": ["The valence band comes within 0.02 eV of its top at Γ too.", "The remaining notes are on the crystal's structure and ground state.", "Only estimates put some other structures of this formula higher, so one may still be lower. They rest partly on a stored DFT result in the DFT code's r²SCAN, and partly on a structure that a learned potential relaxed, and DFT didn't."]}, "run_times": {"this_property": ["r²SCAN single point with band energies, 6 runs (20 atoms, 36 k-points): from 6 s (bands at 54 k-points) to 18 s (bands at 320 k-points) on 16 vCPUs (AMD EPYC), summing to 66 s.", "r²SCAN single point with band energies (20 atoms, 36 k-points, bands at 1 k-point): 6 s on 4 vCPUs (AMD EPYC).", "BoltzTraP2, band interpolation and Boltzmann transport (20 atoms, 15 bands, 597 irreducible k-points): 25 s on 4 vCPUs (AMD EPYC).", "Together these used 20 vCPU-minutes."]}}